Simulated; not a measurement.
{"material": "Pm-3m Sr₃SnO(110) on P-6m2 NbN(10-10)", "family": "joints between two conductors", "design": {"substrate": "NbN P-6m2", "film": "Sr3SnO", "fit": 1}, "method": "One abrupt interface between two stoichiometric slabs in vacuum, at 0 K, with the film strained to the substrate. Indices are on the axes of each space group's standard setting. Each crystal was relaxed beforehand in r²SCAN+rVV10 in VASP. The learned potential PET-MAD ranked its faces and endings, and with D3 chose the arrangement, and but for magnetic metals and some other magnets set the film's thinning and inner displacements and each slab's far face, which DFT holds as they are. r²SCAN+rVV10 in our DFT code (PAW, 480 eV, dipole correction) relaxed up to 6 Å on each side of the interface, and the same atoms of each slab alone, for up to three pairs of endings. The values are those of the pair with the highest work of separation less the cost of its two cuts, which is the potential's less what the bare slabs gain in DFT.", "check_against_measurements": {"summary": "The works were compared with published values for 30 pairs. The 6 pairs of solid elements, whose values rest on estimated surface energies, were 0.27 J/m² off (root mean square), but the 24 of a metal on a carbide, nitride or boride, mostly measured as liquid drops and then raised by 28% (the median by which the solid metals' calculated surface energies exceed their liquids' measured surface tensions), were 1.3 J/m² too high on average, and their differences hardly beat predicting none (1.15 against 1.26 J/m²). The work functions of 41 faces, nearly all of elements, were 0.31 eV off, and 0.11 eV too low on average. Works between other compounds, and the distance, are unchecked. About a fifth of the library was added after this comparison: most of its magnets, ordered alloys and semimetals, every crystal of over 24 atoms, and those with Pr, Nd or a noble gas.", "properties": {"work of separation": {"bar": "missed, with an error in a change of 1.18 J/m², against a bar of 0.45 and 1.44 for predicting no change", "least_change_taken_as_resolved": "1.45 J/m²"}, "contact potential": {"bar": "missed, with an error in a change of 0.41 eV, against a bar of 0.30 and 0.82 for predicting no change", "least_change_taken_as_resolved": "0.45 eV"}}}, "warnings": ["Nothing tests how far the two crystals would react in time, or whether this interface could be grown. Other faces, endings or oxygen contents can give very different values."], "caution": "Some of these results are doubtful; see the notes after them.", "substrate": {"formula": "NbN", "space_group": "P-6m2", "lattice_lengths_A": [2.948, 2.948, 2.873], "face": "(10-10)", "cells_in_the_ending": 1, "outer_planes_before_relaxing": "N, Nb at 0.9 Å, N at 2.6 Å", "on_the_relaxed_bare_face": "each element's outermost atom lies at a depth of 0.0 Å for N and 0.6 Å for Nb", "bare_work_function_eV": 5.6}, "film": {"formula": "Sr3SnO", "space_group": "Pm-3m", "lattice_lengths_A": [5.131, 5.131, 5.131], "face": "(110)", "cells_in_the_ending": 1, "outer_planes_before_relaxing": "Sr, SrSnO at 1.8 Å (the cut goes through a plane of Sr₂, and leaves it partly filled, with Sr)", "on_the_relaxed_bare_face": "each element's outermost atom lies at a depth of 0.0 Å for Sr, 1.4 Å for O and 1.5 Å for Sn", "note": "The lattice lengths are the unstrained crystal's, and the bare levels the strained film's.", "bare_work_function_eV": 1.88}, "fit": "2 cells of Sr₃SnO(110) on 9 of NbN(10-10), with [1-1-1] along [1-210], in 76.2 Å² and 130 atoms; the film is strained by +2.9% and −0.5% in the plane and −0.5% along its normal", "values": {"work_of_separation_J_per_m2": 1.34, "shortest_distance_across_A": 2.67, "contact_potential_eV": -3.71}, "standard_errors": {"contact_potential_eV": 0.11}, "definitions": {"work_of_separation_J_per_m2": "The energy to part the interface into two relaxed slabs, with the film still strained.", "shortest_distance_across_A": "The shortest distance between an atom of the substrate and one of the film.", "contact_potential_eV": "The film's work function less the substrate's, on the bare faces that join.", "standard_errors": "Rough allowances for tied endings, a field in a slab, charge in r²SCAN's bands or a semimetal's gap on the k-mesh. They aren't statistical, and leave out the method's own error."}, "search": ["the learned potential PET-MAD, with D3's dispersion, relaxed 32 placings, and has a work of separation of 1.28 J/m² for this one", "NbN ends, before relaxing and in one cell of its face, in N, Nb at 0.9 Å, N at 2.6 Å", "Sr₃SnO ends, before relaxing and in one cell of its face, in Sr, SrSnO at 1.8 Å (the cut goes through a plane of Sr₂, and leaves it partly filled, with Sr)"], "other_endings": [], "bonding": "shortest distance across 2.67 Å (Sr–N, the film's atom first); contacts within 1.17 times their covalent radii and 0.7 Å of both atoms' shortest: Sr–N 7.9 per nm² at 2.67–2.86 Å, Sr–Nb 2.6 per nm² at 2.97–3.28 Å", "structure": {"cell_A": [[0.0, 8.844, 0.0], [-8.618, -2.948, 0.0], [0.0, 0.0, 40.32]], "symbols": "Nb N Nb N Nb N Nb N Nb N Nb N Nb N Nb N Nb N Nb N Nb N Nb N Nb N Nb N Nb N Nb N Nb N Nb N Nb N Nb N Nb N Nb N Nb N Nb N Nb N Nb N Nb N Nb N Nb N Nb N Nb N Nb N Nb N Nb N Nb N Nb N Nb N Nb N Nb N Nb N Nb N Nb N Nb N Nb N Nb N Sr Sr Sn O Sr Sr Sr Sn O Sr Sr Sr Sn O Sr Sr Sr Sn O Sr Sr Sr Sn O Sr Sr Sr Sn O Sr Sr Sr Sn O Sr Sr Sr Sn O Sr", "substrate_atoms": 90, "positions_from_the_learned_potential_A": [[-5.75, 2.95, 6.75], [-4.31, 1.47, 7.59], [-5.75, 1.47, 9.27], [-4.31, -0.0, 10.14], [-5.75, 2.95, 11.84], [-4.31, 1.47, 12.69], [-5.74, 1.47, 14.4], [-4.31, -0.0, 15.23], [-5.75, 0.0, 16.96], [-4.3, 1.42, 17.69], [-5.75, 5.89, 6.75], [-4.31, 4.42, 7.59], [-5.75, 4.42, 9.27], [-4.31, 2.95, 10.14], [-5.75, 5.9, 11.84], [-4.31, 4.42, 12.69], [-5.74, 4.42, 14.42], [-4.31, 2.95, 15.28], [-5.75, 2.95, 17.04], [-4.31, 4.44, 17.72], [-5.75, -0.0, 6.75], [-4.31, 7.37, 7.59], [-5.75, -1.48, 9.27], [-4.31, 5.9, 10.14], [-5.75, -0.0, 11.84], [-4.31, -1.47, 12.69], [-5.75, -1.48, 14.4], [-4.32, 5.9, 15.26], [-5.75, 5.89, 17.0], [-4.3, -1.47, 17.69], [-2.87, 2.95, 6.75], [-1.44, 1.47, 7.59], [-2.87, 1.47, 9.27], [-1.44, -0.0, 10.14], [-2.87, 2.95, 11.84], [-1.44, 1.47, 12.69], [-2.87, 1.48, 14.4], [-1.43, 0.0, 15.23], [-2.85, 0.01, 16.9], [-1.44, 1.47, 17.66], [-2.87, 5.89, 6.75], [-1.44, 4.42, 7.59], [-2.87, 4.42, 9.27], [-1.44, 2.95, 10.14], [-2.87, 5.9, 11.84], [-1.44, 4.42, 12.69], [-2.88, 4.42, 14.41], [-1.45, 2.95, 15.26], [-2.87, 2.94, 17.02], [-1.42, 4.45, 17.69], [-2.87, -0.0, 6.75], [-1.44, 7.37, 7.59], [-2.87, 7.37, 9.27], [-1.44, 5.9, 10.14], [-2.87, -0.0, 11.84], [-1.44, 7.37, 12.69], [-2.87, 7.37, 14.39], [-1.45, 5.9, 15.22], [-2.86, 5.91, 16.98], [-1.44, 7.36, 17.62], [-0.0, 2.95, 6.75], [-7.18, -1.48, 7.59], [-0.0, 1.47, 9.27], [-7.18, 5.9, 10.14], [0.0, 2.95, 11.84], [-7.18, -1.47, 12.69], [-8.62, -1.47, 14.4], [-7.18, 5.9, 15.27], [-0.01, 8.84, 17.01], [-7.19, -1.46, 17.72], [-0.0, 5.89, 6.75], [-7.18, 1.47, 7.59], [-0.0, 4.42, 9.27], [-7.18, -0.0, 10.14], [0.0, 5.9, 11.84], [-7.18, 1.47, 12.69], [-8.62, 1.47, 14.39], [-7.19, 0.0, 15.25], [-0.01, 2.96, 16.98], [-7.21, 1.48, 17.68], [-0.0, 8.84, 6.75], [-7.18, 4.42, 7.59], [-0.0, 7.37, 9.27], [-7.18, 2.95, 10.14], [0.0, 8.84, 11.84], [-7.18, 4.42, 12.69], [-8.61, 4.42, 14.39], [-7.17, 2.95, 15.24], [-0.0, 5.92, 16.88], [-7.19, 4.4, 17.67], [-1.9, 2.41, 33.57], [-5.4, 1.99, 32.2], [-3.28, 4.95, 32.06], [-3.04, 0.79, 32.15], [-0.03, 4.93, 30.6], [-2.19, 1.97, 30.17], [-3.16, 5.08, 28.54], [-5.36, 2.04, 28.55], [-1.03, 3.56, 28.54], [-2.1, 2.09, 26.75], [-8.56, 2.09, 26.75], [-5.25, 2.14, 24.97], [-3.18, 5.01, 24.95], [-3.21, 0.58, 25.05], [-8.49, 1.85, 23.21], [-2.02, 2.13, 22.71], [-4.04, 4.98, 20.27], [-5.42, 2.18, 21.63], [-0.48, 3.4, 21.33], [-8.49, 2.25, 19.86], [-6.21, 5.35, 33.57], [-1.09, 7.89, 32.2], [-7.59, -0.95, 32.06], [-7.35, 3.74, 32.15], [-4.34, -0.96, 30.6], [-6.5, 4.92, 30.17], [-7.47, -0.82, 28.54], [-1.05, 7.94, 28.55], [-5.34, 6.51, 28.54], [-6.41, 5.04, 26.75], [-4.25, -0.86, 26.75], [-1.07, 8.0, 24.97], [-7.5, -0.92, 25.04], [-7.48, 3.57, 25.02], [-4.42, -0.95, 23.17], [-6.59, 5.07, 22.99], [-7.63, -1.3, 20.39], [-1.21, 7.75, 21.63], [-5.42, 6.73, 21.22], [-3.98, -0.18, 19.88]], "relaxed_positions_A": [[-5.75, 2.95, 6.75], [-4.31, 1.47, 7.59], [-5.75, 1.47, 9.27], [-4.31, -0.0, 10.14], [-5.75, 2.95, 11.84], [-4.31, 1.47, 12.69], [-5.75, 1.48, 14.4], [-4.32, -0.0, 15.22], [-5.75, 0.01, 16.98], [-4.27, 1.44, 17.62], [-5.75, 5.89, 6.75], [-4.31, 4.42, 7.59], [-5.75, 4.42, 9.27], [-4.31, 2.95, 10.14], [-5.75, 5.9, 11.84], [-4.31, 4.42, 12.69], [-5.74, 4.42, 14.41], [-4.31, 2.95, 15.27], [-5.75, 2.94, 17.0], [-4.31, 4.43, 17.69], [-5.75, -0.0, 6.75], [-4.31, 7.37, 7.59], [-5.75, -1.48, 9.27], [-4.31, 5.9, 10.14], [-5.75, 0.0, 11.84], [-4.31, -1.47, 12.69], [-5.75, -1.48, 14.4], [-4.31, 5.9, 15.26], [-5.75, 5.89, 16.98], [-4.29, -1.45, 17.67], [-2.87, 2.95, 6.75], [-1.44, 1.47, 7.59], [-2.87, 1.47, 9.27], [-1.44, -0.0, 10.14], [-2.87, 2.95, 11.84], [-1.44, 1.47, 12.69], [-2.88, 1.48, 14.38], [-1.43, 0.0, 15.21], [-2.86, 0.01, 16.84], [-1.45, 1.45, 17.63], [-2.87, 5.89, 6.75], [-1.44, 4.42, 7.59], [-2.87, 4.42, 9.27], [-1.44, 2.95, 10.14], [-2.87, 5.9, 11.84], [-1.44, 4.42, 12.69], [-2.88, 4.42, 14.4], [-1.44, 2.95, 15.25], [-2.87, 2.94, 16.98], [-1.42, 4.43, 17.68], [-2.87, -0.0, 6.75], [-1.44, 7.37, 7.59], [-2.87, 7.37, 9.27], [-1.44, 5.9, 10.14], [-2.87, 0.0, 11.84], [-1.44, 7.37, 12.69], [-2.87, 7.36, 14.38], [-1.44, 5.89, 15.24], [-2.87, 5.91, 16.98], [-1.46, 7.39, 17.61], [-0.0, 2.95, 6.75], [-7.18, -1.48, 7.59], [-0.0, 1.47, 9.27], [-7.18, 5.9, 10.14], [0.0, 2.95, 11.84], [-7.18, -1.47, 12.69], [-8.62, -1.47, 14.39], [-7.18, 5.9, 15.25], [-0.0, 8.84, 16.97], [-7.19, -1.47, 17.67], [-0.0, 5.89, 6.75], [-7.18, 1.47, 7.59], [-0.0, 4.42, 9.27], [-7.18, -0.0, 10.14], [0.0, 5.9, 11.84], [-7.18, 1.47, 12.69], [-8.62, 1.47, 14.39], [-7.18, -0.0, 15.25], [-0.01, 2.94, 16.95], [-7.22, 1.47, 17.64], [-0.0, 8.84, 6.75], [-7.18, 4.42, 7.59], [-0.0, 7.37, 9.27], [-7.18, 2.95, 10.14], [0.0, 8.84, 11.84], [-7.18, 4.42, 12.69], [-8.61, 4.42, 14.39], [-7.18, 2.95, 15.25], [0.0, 5.92, 16.92], [-7.19, 4.42, 17.62], [-1.7, 2.17, 33.61], [-5.2, 1.76, 32.24], [-3.08, 4.71, 32.1], [-2.84, 0.56, 32.19], [0.17, 4.7, 30.64], [-1.98, 1.74, 30.21], [-2.95, 4.85, 28.58], [-5.15, 1.81, 28.59], [-0.82, 3.33, 28.58], [-1.89, 1.86, 26.79], [-8.36, 1.86, 26.79], [-5.09, 1.85, 24.99], [-2.91, 4.82, 24.82], [-3.0, 0.42, 25.13], [-8.31, 1.21, 23.26], [-2.02, 1.68, 22.93], [-4.13, 4.6, 20.35], [-5.37, 1.59, 21.58], [-0.45, 2.79, 21.41], [-8.6, 1.72, 19.96], [-6.01, 5.12, 33.61], [-0.89, 7.66, 32.24], [-7.39, -1.18, 32.1], [-7.15, 3.51, 32.19], [-4.14, -1.2, 30.64], [-6.29, 4.69, 30.21], [-7.26, -1.05, 28.58], [-0.85, 7.7, 28.59], [-5.13, 6.28, 28.58], [-6.2, 4.81, 26.79], [-4.05, -1.09, 26.79], [-0.94, 7.72, 25.12], [-7.38, -1.29, 25.2], [-7.27, 3.25, 25.11], [-4.67, -1.42, 23.09], [-6.74, 4.49, 22.98], [-7.34, -1.53, 20.39], [-1.6, 6.73, 22.03], [-5.69, 5.99, 21.45], [-3.19, -0.08, 19.79]], "largest_force_eV_per_A": 0.079}, "notes_on_the_results": {"warnings": ["Sr₃SnO has few states at its Fermi level, which its faces, strain or doping can therefore move, and it's calculated without spin–orbit coupling. On this k-mesh its slab shows a gap of 0.22 eV, within which that level is unsure, and the standard errors allow half of it.", "The joined cell has rearranged, moving an atom of Sr in Sr₃SnO by 1.6 Å, and another search could end elsewhere.", "The crystals have begun to react or mix, and the values include that. These atoms have lost at least half of their shortest bonds to their own crystal, and are bonded to the other: 2 Sr of Sr₃SnO (from O to N)."]}, "run_times": ["structure search with the learned potential PET-MAD and D3 (130 atoms): 241 s on 16 vCPUs (AMD EPYC).", "r²SCAN+rVV10 relaxation of a slab in our DFT code, 3 runs (90 to 130 atoms): 54 to 665 s each on 16 vCPUs (AMD EPYC).", "r²SCAN+rVV10 single point of a slab in our DFT code (130 atoms): 468 s on 60 vCPUs (Intel Xeon).", "r²SCAN+rVV10 single point of a slab in our DFT code (90 atoms): 166 s on 16 vCPUs (Intel Xeon).", "r²SCAN+rVV10 relaxation of a slab in our DFT code (40 atoms): 100 s on 16 vCPUs (AMD EPYC).", "r²SCAN+rVV10 single point of a slab in our DFT code (40 atoms): 725 s on 16 vCPUs (Intel Xeon)."]}